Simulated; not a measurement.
{"formula": "Pb2PuCl8", "space_group": "C2/m", "property": "band gap", "method": {"name": "HSE06, without phonons or spin–orbit coupling", "program": "dft", "known_error": "We have no test on such magnets, and in our tests on four magnetic dioxides of actinides HSE06 missed the measured gap by 0.3 eV on average."}, "notes": ["Spin–orbit coupling, which is left out, may narrow this gap.", "In our tests on 186 insulators with lead, it took 0.3 eV off the gap in the median, and up to 1.4.", "HSE06 with spin–orbit coupling isn't set up here for magnets.", "Coordinates of k are in the reciprocal axes of the conventional cell.", "The remaining notes are on the crystal's structure and ground state.", "A partly filled 5f shell has several states in r²SCAN, and a calculation can end in one that is up to 0.1 eV per atom above the lowest, with another gap and another ranking of the magnetic orders.", "r²SCAN puts the filled 5f levels of plutonium too high and the empty ones too low, so the real gap may be much wider than r²SCAN's, as it was by 1.5 to 2 eV in our tests of three dioxides.", "r²SCAN+rVV10 can choose the wrong magnetic order, or give one to a crystal that really has none."], "caution": "The crystal's structure or ground state is in some doubt; see the notes after the results.", "values": {"band_gap_eV": 2.26, "gap_type": "direct", "valence_top_at": "zone-boundary point k = (1, 0, −0.5)", "conduction_bottom_at": "zone-boundary point k = (1, 0, −0.5)", "least_direct_gap_eV": 2.26, "band_gap_with_spin_orbit_eV": null}, "structure": {"cell": {"a": 12.194, "b": 9.103, "c": 6.057, "beta": 108.24}, "sites": [["Pb", "4i", 0.3487, 0, 0.6041], ["Pu", "2a", 0, 0, 0], ["Cl", "4i", 0.1259, 0, 0.7368], ["Cl", "4i", 0.4147, 0, 0.1973], ["Cl", "8j", 0.1496, 0.1926, 0.2467]], "relaxed_in": "r²SCAN+rVV10", "starting_structure": "a calculated one from the Alexandria database"}, "ground_state": {"method": "r²SCAN+rVV10", "program": "dft", "energy_above_hull_meV_per_atom": 49, "band_gap_eV": 1.06, "magnetic_order": "ferromagnetic", "kind_of_order_is_decided_in_this_method": false}, "notes_on_the_results": {"notes": ["Both edges belong to the majority spin.", "The remaining notes are on the crystal's structure and ground state.", "The ground state's moments on plutonium are the spins alone, without the orbital moments that spin–orbit coupling brings. The real moments on plutonium, and their order, may be quite different, or they may vanish.", "The magnetic order is undecided, since the lowest states are too close to rank with confidence.", "The magnetic order is in doubt, since the runs that ranked the orders may have filled the orbitals differently."]}, "run_times": {"this_property": ["HSE06 single point with band energies, 2 runs (11 atoms, 30 k-points, bands at 8 k-points, spin-polarised): 6.5 to 32 min each on 16 vCPUs (Intel Xeon).", "PBEsol+U single point, 2 runs (11 atoms, 9 k-points, spin-polarised): 15 to 23 s each on 4 vCPUs (Intel Xeon).", "PBEsol+U search for the lowest filling of the orbitals (11 atoms, 9 k-points, spin-polarised, light settings): 48 s on 4 vCPUs (Intel Xeon).", "Together these used 10 vCPU-hours."]}}